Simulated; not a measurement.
{"formula": "La3Zn4Ge4", "space_group": "Immm", "property": "plasma frequency and Fermi velocity", "method": {"name": "r²SCAN", "program": "The DFT code and BoltzTraP2 26.3.1", "known_error": "In our tests on 28 metals, its plasma frequencies missed the measured ones by 13% in the median and were mostly too high, most of all in the magnets Fe and FeSn, at 1.7 and 2.6 times the measured."}, "notes": ["BoltzTraP2 interpolated the bands from 410 irreducible k-points. The sums over the Fermi surface are at 300 K, without spin–orbit coupling. The plasma frequency is Drude's, unscreened. All electrons are taken to have one mean free path λ, which isn't calculated. Correlations that make electrons heavier are left out."], "values": {"plasma_frequency_eV": 2.98, "rms_fermi_velocity_1e5_m_per_s": 4.73, "resistivity_times_mean_free_path_1e-16_ohm_m2": 27.8, "lowest_plasma_frequency_eV": 2.87, "highest_plasma_frequency_eV": 3.06, "resistivity_times_mean_free_path_along_best_axis_1e-16_ohm_m2": 26.9, "resistivity_times_mean_free_path_along_worst_axis_1e-16_ohm_m2": 28.9}, "structure": {"cell": {"a": 4.293, "b": 4.342, "c": 25.183}, "sites": [["La", "2a", 0, 0, 0], ["La", "4j", 0.5, 0, 0.146], ["Zn", "4i", 0, 0, 0.25], ["Zn", "4j", 0.5, 0, 0.4048], ["Ge", "4i", 0, 0, 0.4505], ["Ge", "4j", 0.5, 0, 0.3074]], "relaxed_in": "r²SCAN", "starting_structure": "a calculated one from the Open Quantum Materials Database"}, "ground_state": {"method": "r²SCAN", "program": "dft", "energy_above_hull_meV_per_atom": 0, "magnetic_order": "none"}, "notes_on_the_results": {"notes": ["The plasma frequency is 3.06 eV along a, 3.02 along c and 2.87 along b, with a root mean square of 2.98. On their own k-mesh, these sums have 0.33 states per eV and atom at the Fermi level.", "The resistivity times λ is 26.9 × 10⁻¹⁶ Ω m² along a, 27.9 along b and 28.9 along c, with a harmonic mean of 27.8."]}, "run_times": {"this_property": ["r²SCAN single point with band energies, 5 runs (11 atoms, 200 k-points): from 12 s (bands at 75 k-points) to 23 s (bands at 320 k-points) on 16 vCPUs (AMD EPYC), summing to 93 s.", "BoltzTraP2, band interpolation and Boltzmann transport, 3 runs (11 atoms, 5 bands): from 3 s (75 irreducible k-points) to 5 s (157 irreducible k-points) on 4 vCPUs (AMD EPYC), summing to 12 s.", "Together these used 26 vCPU-minutes."]}}